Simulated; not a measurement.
{"formula": "Hg3AsS4Br", "space_group": "P6_3mc", "property": "the gap and the moments in a hybrid functional", "method": {"name": "a hybrid functional, starting from the crystal as relaxed in r²SCAN", "program": "dft", "settings": {"hybrid": "PBE0"}, "run_in": "PBE0", "as_run": ["The DFT code calculated the crystal as relaxed in r²SCAN, with no atom moved, in PBE0, which has 25% exact exchange at every range, with the rest of exchange and correlation from PBE."], "in_general": "Bands and any moments are made self-consistent in the hybrid from the ground state's magnetic order, with atoms held and without spin–orbit coupling. The less a crystal screens, the more exact exchange it needs. In our tests against 125 nonmagnetic solids' measured gaps, HSE06 was mostly nearer where PBE0 gave under 5 eV, which averaged 0.5 too wide. PBE0 was nearer above. Beyond 6.5 eV both fell short. The DFT code gives the levels and the moments, and our own scripts find the band edges among them."}, "notes": ["The DFT code calculated the crystal as relaxed in r²SCAN, with no atom moved, in PBE0, which has 25% exact exchange at every range, with the rest of exchange and correlation from PBE."], "structure": {"cell": {"a": 7.505, "c": 9.626}, "sites": [["Hg", "6c", 0.496, 0.504, 0], ["As", "2a", 0, 0, 0.0128], ["S", "2b", "1/3", "2/3", 0.1328], ["S", "6c", 0.1492, 0.8508, 0.3874], ["Br", "2b", "1/3", "2/3", 0.7174]], "relaxed_in": "r²SCAN", "starting_structure": "a measured one from the Crystallography Open Database"}, "values": {"band_gap_by_PBE0_in_eV": 3.05}, "notes_on_the_results": {"notes": ["Band gap (PBE0): 3.05 eV, indirect, from a point near k = (0.28, 0.17, 0) to a point near k = (0, 0, 0.13). The least direct gap is 3.27 eV, at Γ. r²SCAN's own gap is 1.80 eV, and its least direct gap is 2.01 eV. Here k is in the reciprocal axes of the conventional cell."]}, "run_times": {"this_calculation": ["PBE0 single point with band energies (18 atoms, 3×3×3 k-mesh, bands at 5 k-points): 84 s on 16 vCPUs (AMD EPYC)."]}}